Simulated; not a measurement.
{"formula": "Mn3VS8", "space_group": "P6_3mc", "property": "orbital make-up of the electronic states", "method": {"name": "r²SCAN, with Löwdin's projections of the states", "program": "our DFT code", "known_error": "In our tests on 61 crystals, our DFT code and VASP agreed within 0.05 eV on a centre and 1 point on a share nine times in ten, but another choice of orbitals often changes a share by 10 to 60% of itself, and typically moves a centre by 0.1 eV, or by 0.3 for an early metal's d and 0.7 for a metal's p."}, "notes": ["Our DFT code projects the states on free atoms' orbitals, made orthogonal by Löwdin's method, and our own script averages over energy, so counts and shares are approximate.", "A shell's centre is the mean energy of the middle 80% of its filled states, over all its element's atoms, and its marks are the means around their 10% and 90% points. Its count includes its share of the bonds, so a formally empty shell has one too.", "Energies are from the Fermi level, and states are counted down to −12 eV, or −17 for V 3d and S 3p. A shell may have gaps between its marks, so its centre is a mean and needn't be a level. Weight in a distant band can pull a mark far out, and the centre too.", "Densities of states are of both spins, and are converged to about 5%, except beside narrow peaks and in dips. Those at the Fermi level are averaged over about 0.1 eV, so beside a steep edge they take in its tail.", "The rest of the states lies in shells that aren't named, such as most elements' outer s, or in no orbital, as between the atoms. Most metals' empty p shells aren't projected on, so their neighbours' counts and shares take in part of that weight.", "The remaining notes are on the crystal's structure and ground state.", "Without a U, r²SCAN can turn an insulating sulfide or selenide with moments into a metal, as r²SCAN did GaV₄S₈ in our tests, though most such metals had no gap in HSE06 either.", "r²SCAN can give a metal moments that are too large, or that the real one lacks, and can choose the wrong order."], "caution": "The crystal's structure or ground state is in some doubt; see the notes after the results.", "values": {"filled_shells": {"Mn 3d": {"electrons_per_atom": 5.2, "centre_eV": -3.76, "lower_mark_eV": -5.3, "upper_mark_eV": -2.0}, "V 3d": {"electrons_per_atom": 3.7, "centre_eV": -2.54, "lower_mark_eV": -6.4, "upper_mark_eV": -0.4}, "S 3p": {"electrons_per_atom": 4.5, "centre_eV": -3.33, "lower_mark_eV": -5.5, "upper_mark_eV": -1.2}}, "states_at_the_fermi_level_per_eV_per_atom": 0.33, "mean_states_per_eV_per_atom_in_ranges_from_the_fermi_level": {"−1.5 to 0 eV": 0.44, "−0.3 to 0 eV": 0.27, "0 to 0.3 eV": 0.35, "0 to 1.5 eV": 0.67}, "shares_at_the_fermi_level_percent": {"S 3p": 52, "V 3d": 35, "Mn 3d": 9, "the rest": 4}, "states_at_the_fermi_level_per_eV_per_atom_of_its_element": {"Mn 3d": 0.11, "V 3d": 1.41, "S 3p": 0.26}}, "structure": {"cell": {"a": 6.82, "c": 10.769}, "sites": [["Mn", "6c", 0.1695, 0.8305, 0], ["V", "2b", "1/3", "2/3", 0.2713], ["S", "2a", 0, 0, 0.1163], ["S", "2b", "1/3", "2/3", 0.8802], ["S", "6c", 0.1635, 0.8365, 0.3779], ["S", "6c", 0.4907, 0.5093, 0.1256]], "relaxed_in": "r²SCAN", "starting_structure": "a calculated one from the Alexandria database"}, "ground_state": {"method": "r²SCAN", "program": "our DFT code", "energy_above_hull_meV_per_atom": 70, "magnetic_order": "ferromagnetic"}, "notes_on_the_results": {"notes": ["Within 1.5 eV of the Fermi level the density of states, per eV and atom and averaged over about 0.1 eV, is highest (1.47) at the upper end of that range. Within 1.5 eV of the Fermi level it is lowest (0.13) at −0.35 eV.", "The remaining notes are on the crystal's structure and ground state.", "The V ions lie on a symmetry axis and, by a rough count from the net moment, may have their d level partly filled, and no run started from a Jahn–Teller distortion that alternates from ion to ion. So r²SCAN could have missed a gap that needs such a distortion, or an order of the orbitals or charges."]}, "run_times": {"this_property": ["Our DFT code, r²SCAN single point with density of states (24 atoms, 144 k-points, 726-point k-mesh for the density of states, spin-polarised): 2.4 min on 16 vCPUs (AMD EPYC)."]}}